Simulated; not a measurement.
{"material": "amorphous SiO₂/largely crystalline HfO₂ with an oxide layer of Pa", "family": "dipole layers between amorphous silica and largely crystalline hafnia", "design": {"dopant": "Pa", "codopant": null, "share": 50}, "added_cations_1e14_per_cm2": {"Pa": 7.26}, "method": "Learned potentials made this structure. NEP89 quenched the two films, and PET-MAD relaxed them, and then, with every mass set to 25 u, melted the middle of the stack at 5000 K, held it at 3200 K for 4.5 ps, cooled it to 1400 K in 9 ps and then to 100 K, and relaxed it. r²SCAN at 500 eV (PAW, Γ point, dipole correction) then relaxed it for up to 12 steps, towards 0.12 eV/Å. Atoms tagged 0 stayed where the potentials put them, and those tagged 2 moved as one body. The undoped stacks' and crystalline oxides' values were calculated beforehand in the DFT code, with the same PAW files. A threshold shift is the vacuum step of a blank, which is the same stack with a layer of HfO₂, less this stack's.", "check_against_measurements": "This method missed its check: for six elements, differences between mean shifts were 0.32 V off, where 0.25 was allowed and predicting no change gives 0.44. That supports a large change's direction, and not its size. The other quantities are unchecked. No measured shift was compared for Pa.", "limits": "There is no silicon channel, gate metal or fixed charge, and the layer was put at the interface by hand. The potentials have no explicit long-range electrostatics. PET-MAD's energies favour large dipoles more than r²SCAN's do, so it probably exaggerates differences between layers. The slab's free faces can set its gap. The melt's height is fixed by an assumed volume for each oxide, which the added thickness mostly repeats.", "note": "This is one small glass. Its step scatters from glass to glass by 0.6 to 1.2 V, depending on the layer, so only the mean of many is a prediction. A state's shares are as the DFT code divides it among the atoms, and another division would give other shares.", "zero_of_the_shifts": "The blank only adds HfO₂ to HfO₂, which should shift nothing, yet its vacuum step lies 0.26 ± 0.05 V from that of the stack with no layer, for an unknown cause. So the zero of these shifts is unsure by about that much, and those from the blank were mostly more negative than the measured ones.", "threshold_shift_of_all_cells_V": {"mean": -0.263, "standard_error": 0.056, "cells": 127, "mean_from_the_stack_with_no_layer": 0.001}, "r2SCAN": {"vacuum_step_hafnia_less_silica_eV": -0.959, "slab_gap_eV": 2.425, "highest_filled_state_shares": {"O": 0.95, "Si": 0.0, "Hf": 0.05, "Pa": 0.0}, "lowest_empty_state_shares": {"O": 0.09, "Si": 0.0, "Hf": 0.0, "Pa": 0.9}, "threshold_shift_V": -0.686, "largest_force_left_eV_per_angstrom": 0.141, "dopants": {"Pa": {"effective_coordination_number": 5.44, "oxygen_bond_angstrom": 2.195, "share_of_its_oxygens_on_Si": 0.32, "share_of_its_oxygens_on_Hf": 0.47}}, "Si_O_Si_bridges": 43, "oxygens_on_one_Si": 10, "O_O_bonds": 0}, "structure_from_the_learned_potentials": {"cell_angstrom": [10.5, 10.5, 30.0], "elements": "O Si Si O O Si Si O O Si O O Si O O O O O Si O O O O O O O O O Si O O Si O O O Si Si O O O Si O O O Si O O Si O O Si Si Si O Si O O O O Si O O Si Si Si O Si Si O O O O O O Hf O Hf Hf O O O O Hf Hf O Hf O O O O O O Hf Hf O O Hf Hf O O Hf O O Hf Hf O O O O Hf Hf O O Hf O O Hf O O O O O Hf O O Hf O Hf O Hf O O O O Hf O O O Hf O O O O Hf O O O O O O Pa Pa Pa O O O O O Pa Pa Pa O O Pa O Pa O O O O O O", "tags": "0111010000010110100011110101010100000000111101111010001110010101110110011122112221212211122212112211221222211112112111221212121112222212112211211111111111111111111111111111", "positions_angstrom": [[0.079, 10.281, 7.763], [2.896, 3.222, 13.604], [8.439, 3.492, 11.652], [1.17, 3.617, 9.916], [1.404, 2.57, 7.559], [6.877, 3.186, 9.214], [5.028, 10.358, 7.127], [2.867, 2.865, 5.449], [10.083, 4.404, 7.783], [9.795, 4.608, 6.171], [2.537, 8.238, 8.531], [6.335, 4.676, 9.547], [1.362, 2.436, 5.938], [8.536, 7.989, 11.329], [4.634, 0.392, 11.312], [9.0, 10.304, 5.604], [6.52, 7.317, 9.766], [5.268, 10.115, 8.706], [1.043, 3.939, 8.359], [8.203, 4.44, 5.82], [8.57, 9.101, 9.008], [5.286, 6.089, 11.768], [3.511, 1.928, 12.928], [1.584, 6.517, 10.338], [4.459, 1.349, 6.824], [9.936, 10.055, 12.358], [0.972, 0.906, 5.547], [7.5, 6.678, 14.553], [0.024, 10.211, 6.125], [2.045, 4.077, 12.365], [4.045, 9.175, 6.594], [4.705, 0.852, 12.881], [6.815, 3.069, 7.603], [0.403, 8.743, 5.604], [2.076, 5.134, 7.964], [9.358, 0.05, 8.815], [3.682, 5.298, 8.186], [0.218, 3.483, 5.411], [10.279, 6.094, 5.721], [7.656, 1.917, 5.484], [5.691, 5.972, 10.216], [10.196, 7.599, 15.619], [6.044, 1.913, 9.78], [6.111, 1.486, 13.394], [0.621, 7.326, 6.344], [4.096, 5.692, 9.721], [4.377, 10.127, 13.88], [5.685, 0.36, 10.105], [6.848, 9.885, 10.683], [2.228, 7.192, 6.134], [10.006, 8.554, 11.712], [4.264, 2.882, 6.295], [7.805, 0.562, 6.349], [8.265, 0.832, 7.894], [9.868, 1.02, 11.722], [8.668, 1.963, 12.316], [8.268, 3.194, 10.043], [6.435, 10.212, 6.345], [4.238, 3.925, 7.552], [0.305, 6.821, 14.279], [4.31, 6.599, 7.432], [5.558, 8.376, 16.092], [3.308, 7.849, 7.142], [0.812, 3.448, 11.475], [1.162, 7.694, 9.267], [9.716, 0.852, 10.119], [7.058, 3.302, 6.032], [7.564, 8.53, 10.153], [10.454, 0.182, 17.376], [5.545, 3.432, 5.415], [0.199, 7.421, 7.929], [6.076, 7.126, 19.171], [1.107, 6.662, 18.861], [5.734, 2.216, 16.061], [4.202, 3.764, 23.064], [0.32, 3.767, 24.538], [5.491, 8.871, 20.339], [5.007, 3.521, 17.358], [5.618, 5.519, 22.581], [3.088, 5.514, 22.776], [2.762, 0.263, 24.586], [9.466, 7.174, 20.886], [6.866, 2.013, 24.164], [0.155, 5.61, 20.375], [8.339, 5.515, 22.776], [6.867, 9.013, 24.164], [0.038, 7.57, 12.859], [2.062, 1.43, 19.782], [7.86, 3.654, 17.348], [8.011, 7.263, 24.588], [5.571, 3.767, 24.536], [5.615, 2.017, 22.578], [4.899, 7.046, 17.463], [1.617, 9.012, 24.165], [9.315, 8.633, 18.279], [9.622, 3.792, 20.937], [1.617, 5.513, 24.166], [4.203, 7.265, 23.065], [1.775, 9.351, 15.46], [9.596, 2.364, 15.623], [1.616, 2.014, 24.164], [0.321, 0.267, 24.537], [10.115, 5.358, 14.39], [9.454, 3.764, 23.064], [9.453, 7.266, 23.064], [0.32, 7.269, 24.54], [0.366, 2.018, 22.58], [1.856, 2.795, 14.74], [9.758, 0.436, 20.693], [8.15, 7.18, 19.308], [5.377, 5.464, 20.414], [3.089, 9.013, 22.776], [4.079, 5.474, 18.701], [8.15, 3.7, 19.342], [8.012, 0.263, 24.587], [3.043, 3.5, 17.154], [8.77, 0.2, 18.873], [4.46, 3.724, 21.015], [2.761, 7.261, 24.588], [3.088, 2.016, 22.775], [4.46, 7.237, 21.016], [8.338, 9.015, 22.776], [2.159, 5.07, 18.105], [2.763, 3.763, 24.589], [1.822, 9.329, 18.96], [9.452, 0.265, 23.063], [4.578, 0.231, 20.771], [5.513, 2.082, 20.359], [7.516, 3.828, 14.795], [4.202, 0.265, 23.063], [5.57, 0.268, 24.537], [0.368, 5.519, 22.581], [8.339, 2.015, 22.774], [5.57, 7.268, 24.539], [3.307, 0.261, 18.811], [0.367, 9.018, 22.58], [4.569, 6.948, 13.964], [4.485, 9.048, 18.623], [6.867, 5.513, 24.165], [5.617, 9.017, 22.581], [7.857, 9.913, 14.496], [4.686, 1.75, 18.582], [8.013, 3.763, 24.588], [0.39, 2.087, 20.432], [0.727, 1.886, 11.896], [7.269, 4.36, 12.271], [2.999, 8.267, 12.269], [5.41, 5.336, 16.354], [1.477, 4.162, 19.728], [1.926, 6.639, 14.195], [1.024, 2.008, 16.586], [6.076, 5.285, 13.977], [7.402, 1.492, 15.142], [9.917, 4.185, 11.779], [4.073, 4.309, 13.829], [7.406, 9.218, 19.838], [2.633, 0.793, 17.011], [7.374, 5.403, 20.366], [0.88, 8.576, 17.431], [9.081, 4.668, 16.078], [7.777, 8.486, 15.93], [7.729, 6.874, 17.229], [9.322, 5.407, 18.821], [2.948, 6.385, 12.058], [2.973, 7.208, 16.836], [3.433, 8.473, 14.773], [7.412, 1.726, 19.843], [7.69, 0.121, 17.015], [0.408, 8.694, 10.338], [0.56, 4.311, 16.938], [9.735, 2.246, 18.752], [6.049, 3.792, 19.126]]}, "structure_after_r2SCAN": {"cell_angstrom": [10.5, 10.5, 30.0], "elements": "O Si Si O O Si Si O O Si O O Si O O O O O Si O O O O O O O O O Si O O Si O O O Si Si O O O Si O O O Si O O Si O O Si Si Si O Si O O O O Si O O Si Si Si O Si Si O O O O O O Hf O Hf Hf O O O O Hf Hf O Hf O O O O O O Hf Hf O O Hf Hf O O Hf O O Hf Hf O O O O Hf Hf O O Hf O O Hf O O O O O Hf O O Hf O Hf O Hf O O O O Hf O O O Hf O O O O Hf O O O O O O Pa Pa Pa O O O O O Pa Pa Pa O O Pa O Pa O O O O O O", "tags": "0111010000010110100011110101010100000000111101111010001110010101110110011122112221212211122212112211221222211112112111221212121112222212112211211111111111111111111111111111", "positions_angstrom": [[0.079, 10.281, 7.763], [2.913, 3.31, 13.499], [8.41, 3.46, 11.597], [1.167, 3.62, 9.91], [1.404, 2.57, 7.559], [6.861, 3.185, 9.201], [5.028, 10.358, 7.127], [2.867, 2.865, 5.449], [10.083, 4.404, 7.783], [9.795, 4.608, 6.171], [2.537, 8.238, 8.531], [6.385, 4.71, 9.487], [1.362, 2.436, 5.938], [8.532, 8.042, 11.329], [4.638, 0.339, 11.292], [9.0, 10.304, 5.604], [6.537, 7.361, 9.721], [5.268, 10.115, 8.706], [1.043, 3.939, 8.359], [8.203, 4.44, 5.82], [8.586, 9.096, 8.98], [5.37, 6.125, 11.717], [3.625, 2.141, 12.685], [1.642, 6.529, 10.347], [4.459, 1.349, 6.824], [10.005, 10.068, 12.348], [0.972, 0.906, 5.547], [7.556, 6.724, 14.406], [0.024, 10.211, 6.125], [1.97, 4.157, 12.346], [4.045, 9.175, 6.594], [4.712, 0.953, 12.805], [6.815, 3.069, 7.603], [0.403, 8.743, 5.604], [2.076, 5.134, 7.964], [9.358, 0.05, 8.815], [3.682, 5.298, 8.186], [0.218, 3.483, 5.411], [10.279, 6.094, 5.721], [7.656, 1.917, 5.484], [5.735, 5.998, 10.158], [10.16, 7.49, 15.543], [5.981, 1.949, 9.778], [6.158, 1.473, 13.318], [0.621, 7.326, 6.344], [4.126, 5.69, 9.718], [4.197, 10.35, 13.86], [5.687, 0.378, 10.085], [6.895, 9.948, 10.647], [2.228, 7.192, 6.134], [10.024, 8.579, 11.678], [4.264, 2.882, 6.295], [7.805, 0.562, 6.349], [8.265, 0.832, 7.894], [9.896, 1.03, 11.713], [8.683, 1.961, 12.316], [8.262, 3.13, 10.0], [6.435, 10.212, 6.345], [4.238, 3.925, 7.552], [0.364, 6.828, 14.197], [4.31, 6.599, 7.432], [5.609, 8.518, 15.804], [3.308, 7.849, 7.142], [0.772, 3.485, 11.454], [1.174, 7.677, 9.262], [9.734, 0.85, 10.116], [7.058, 3.302, 6.032], [7.577, 8.568, 10.129], [10.53, 0.308, 17.275], [5.545, 3.432, 5.415], [0.199, 7.421, 7.929], [6.144, 7.298, 19.049], [1.126, 6.849, 18.58], [5.761, 2.418, 15.807], [4.264, 3.924, 22.811], [0.382, 3.927, 24.286], [5.537, 9.029, 20.132], [5.078, 3.647, 17.183], [5.68, 5.679, 22.328], [3.15, 5.674, 22.523], [2.824, 0.423, 24.334], [9.535, 7.34, 20.619], [6.928, 2.173, 23.912], [0.217, 5.764, 20.12], [8.401, 5.674, 22.524], [6.929, 9.173, 23.912], [0.057, 7.581, 12.802], [1.943, 1.735, 19.005], [7.841, 3.788, 17.14], [8.073, 7.423, 24.336], [5.633, 3.927, 24.284], [5.677, 2.177, 22.326], [5.105, 7.196, 17.265], [1.679, 9.172, 23.913], [9.286, 8.749, 17.937], [9.712, 3.95, 20.667], [1.679, 5.673, 23.914], [4.266, 7.424, 22.813], [1.641, 9.199, 15.264], [9.679, 2.545, 15.585], [1.679, 2.173, 23.912], [0.383, 0.427, 24.285], [10.227, 5.336, 14.214], [9.516, 3.924, 22.812], [9.515, 7.426, 22.812], [0.382, 7.429, 24.288], [0.428, 2.178, 22.328], [1.988, 2.77, 14.678], [9.866, 0.611, 20.422], [8.203, 7.336, 19.085], [5.442, 5.612, 20.209], [3.151, 9.173, 22.524], [4.221, 5.621, 18.444], [8.194, 3.846, 19.112], [8.074, 0.423, 24.334], [3.102, 3.62, 17.017], [8.777, 0.352, 18.662], [4.488, 3.866, 20.764], [2.824, 7.421, 24.336], [3.15, 2.176, 22.523], [4.474, 7.396, 20.763], [8.4, 9.175, 22.524], [2.287, 5.316, 17.845], [2.825, 3.923, 24.337], [1.935, 9.465, 18.865], [9.514, 0.425, 22.81], [4.569, 0.391, 20.526], [5.567, 2.227, 20.146], [7.661, 3.931, 14.622], [4.264, 0.425, 22.811], [5.632, 0.428, 24.284], [0.43, 5.679, 22.329], [8.401, 2.175, 22.522], [5.632, 7.427, 24.287], [3.39, 0.37, 18.518], [0.429, 9.177, 22.328], [4.574, 6.981, 13.822], [4.619, 9.208, 18.352], [6.929, 5.673, 23.913], [5.679, 9.177, 22.329], [7.96, 10.037, 14.38], [4.748, 1.885, 18.358], [8.075, 3.923, 24.336], [0.454, 2.263, 20.154], [0.732, 1.928, 11.9], [7.193, 4.298, 12.16], [2.979, 8.267, 12.281], [5.482, 5.424, 16.1], [1.617, 4.431, 19.503], [1.982, 6.655, 14.12], [1.164, 2.148, 16.616], [6.11, 5.351, 13.867], [7.519, 1.685, 15.022], [9.861, 4.204, 11.712], [4.024, 4.481, 13.674], [7.467, 9.397, 19.614], [2.678, 0.642, 16.693], [7.448, 5.547, 20.128], [0.953, 8.763, 17.309], [9.197, 4.773, 15.939], [7.845, 8.582, 15.712], [7.508, 7.054, 17.048], [9.358, 5.567, 18.524], [3.036, 6.37, 12.051], [3.12, 7.349, 16.675], [3.464, 8.561, 14.631], [7.472, 1.862, 19.619], [7.722, 0.383, 16.816], [0.41, 8.694, 10.306], [0.678, 4.434, 16.776], [9.782, 2.449, 18.52], [6.109, 3.92, 18.955]]}, "run_times": ["melt and quench of 2 cells with the learned potential PET-MAD, 64 runs (172 atoms): 2,159 to 5,336 s each on 4 vCPUs (AMD EPYC, Intel Xeon).", "r²SCAN relaxation, 128 runs (172 atoms): 265 to 5,356 s each on 16 vCPUs (AMD EPYC, Intel Xeon).", "HSE06 single point, 4 runs (172 atoms): 489 to 1,378 s each on 16 vCPUs (AMD EPYC, Intel Xeon)."]}